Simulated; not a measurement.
{"formula": "CaRuCl6", "space_group": "C2/m", "property": "magnetic ground state among collinear orders", "method": {"name": "r²SCAN+rVV10", "program": "dft", "known_error": "On insulators without a U in our tests, it told rightly whether a magnet has a net moment or is an antiferromagnet in 124 of 135, missed measured ordered moments by 0.4 μB on average, and gave an order to 9 of 22 that really have none. Its competing phases and elements may have used any of our builds. Put on one zero, their energies agreed within 0.13 meV per atom in nine of ten, but about one magnetic run in fifty ended in another state."}, "notes": ["The moments are spins alone, and a site's is that within a sphere whose radius is about 0.4 of its atom's shortest bond. That holds only a third to three quarters of a 4d or 5d ion's spin.", "A label such as Cl1 counts that element's sites, in the structure's order.", "Without a U, the gap in r²SCAN+rVV10 of a compound with moments on an open d shell can be several times too narrow."], "caution": "Some of these results are doubtful; see the notes after them.", "values": {"magnetic_order": "antiferromagnetic", "kind_of_order_is_decided_in_this_method": false, "net_moment_μB_per_formula_unit": 0.0, "site_moments_μB": {"Ru": [1.34, -1.34], "Cl1": [0.06, -0.06], "Cl2": [0.04, -0.04]}, "list_of_orders": [{"order": "the ground state's order (spins opposed in half of the Ru–Ru pairs at 6.22 Å and none at 6.67 Å)", "energy_meV_per_magnetic_atom": -0.6}, {"order": "spins opposed in all of the Ru–Ru pairs at 6.22 Å and none at 6.67 Å", "energy_meV_per_magnetic_atom": -0.5}, {"order": "spins opposed in half of the Ru–Ru pairs at 6.22 Å and all at 6.67 Å", "energy_meV_per_magnetic_atom": -0.3}, {"order": "spins opposed in all of the Ru–Ru pairs at 6.22 Å and all at 6.67 Å", "energy_meV_per_magnetic_atom": -0.2}, {"order": "parallel spins", "energy_meV_per_magnetic_atom": 0}]}, "structure": {"cell": {"a": 7.763, "b": 9.717, "c": 6.667, "beta": 114.17}, "sites": [["Ca", "2a", 0, 0, 0], ["Ru", "2c", 0, 0, 0.5], ["Cl", "4i", 0.2691, 0, 0.4276], ["Cl", "8j", 0.1333, 0.1704, 0.768]], "relaxed_in": "r²SCAN+rVV10", "starting_structure": "a calculated one from the Alexandria database"}, "ground_state": {"method": "r²SCAN+rVV10", "program": "dft", "energy_above_hull_meV_per_atom": 75}, "notes_on_the_results": {"notes": ["By their coarse meshes of k-points, the list's energies can be several meV off.", "The lowest orders that were compared lie within 1 meV per magnetic atom of each other, so in this method the crystal would order only below about 10 K, if at all, unless other pairs of spins couple more strongly.", "The magnetic order is undecided, since the lowest states are too close to rank with confidence. One of them has a net moment of 2.0 μB per formula unit, and the values are for another. Spins are opposed in half of the Ru–Ru pairs at 6.22 Å and in none at 6.67 Å. The spins form alternating (110) layers, 5.7 Å apart. With its spins parallel, the net moment is 2.00 μB per formula unit, which counts the spin outside the spheres too.", "This is the lowest state found from 11 collinear starts. The list's distances and energies, per Ru, are from rougher runs with fewer k-points, on the structure relaxed from parallel spins. With the two compared states relaxed and with the full k-points, this state lies 0.6 meV per Ru below parallel spins. In the rougher runs, an opposed order at −0.2 meV per Ru has a gap in r²SCAN+rVV10 that is 0.12 eV wider than parallel spins'. The list leaves out further states, from 0.0 up.", "The ground state leaves out spin–orbit coupling, which is strong on Ru, and can change or remove the moments, and with them the order and any gap."]}}